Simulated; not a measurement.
{"formula": "ZnGaAl5", "space_group": "P4/mmm", "property": "electric field gradients and quadrupole couplings", "method": {"name": "r²SCAN", "program": "dft", "known_error": "In our tests on 74 crystals, 83 quadrupole couplings of various elements lay typically 10% from the measured ones, and within 25% four times in five, though small ones can be far off."}, "notes": ["The gradients are for atoms at rest. Vzz is the tensor's principal value of largest size. A coupling is the size of eQVzz/h, for the isotope's tabulated quadrupole moment Q (Stone, IAEA, INDC(NDS)-0833, 2021). A site's number counts its element's sites in the structure's order."], "caution": "Some of these results are doubtful; see the notes after them.", "structure": {"cell": {"a": 3.954, "c": 7.624}, "sites": [["Zn", "1a", 0, 0, 0], ["Ga", "1b", 0, 0, 0.5], ["Al", "1d", 0.5, 0.5, 0.5], ["Al", "4i", 0, 0.5, 0.2249]], "relaxed_in": "r²SCAN", "starting_structure": "a calculated one from the Alexandria database"}, "values": {"sites": {"Zn": {"Vzz_1e21_V_per_m2": -1.83, "asymmetry": 0.0, "isotope": "67Zn", "quadrupole_coupling_size_MHz": 5.39, "highest_NQR_line_MHz": 1.62}, "Ga": {"Vzz_1e21_V_per_m2": 0.55, "asymmetry": 0.0, "isotope": "69Ga", "quadrupole_coupling_size_MHz": 2.27, "highest_NQR_line_MHz": 1.13}, "Al1": {"Vzz_1e21_V_per_m2": -0.41, "asymmetry": 0.0, "Vzz_axis": "along c", "isotope": "27Al", "quadrupole_coupling_size_MHz": 1.45, "highest_NQR_line_MHz": 0.435}, "Al2": {"Vzz_1e21_V_per_m2": -0.92, "asymmetry": 0.48, "Vzz_axis": "at right angles to c", "isotope": "27Al", "quadrupole_coupling_size_MHz": 3.27, "highest_NQR_line_MHz": 0.942}}}, "ground_state": {"method": "r²SCAN", "program": "dft", "energy_above_hull_meV_per_atom": 100, "magnetic_order": "none"}, "notes_on_the_results": {"notes": ["At Al1, a coarser mesh of k-points changes the gradient by 7%.", "By Löwdin's projections, Al1's p orbital along the axis of Vzz holds 0.66 electrons, and the two across it 0.64 each on average; Al2's p orbital along the axis of Vzz holds 0.77 electrons, and the two across it 0.71 each on average. These counts move charge from anions to cations, so they compare only between sites with like neighbours, and to about 0.03 electron. In our tests an imbalance of under 0.2 electron followed the gradient poorly.", "At Zn and Ga, a coarser mesh of k-points may change the gradient by up to a quarter, or by 0.04 × 10²¹ V/m² where it is small."]}, "run_times": {"this_property": ["r²SCAN single point with electric field gradients (7 atoms, 3,388 k-points): 7 s on 16 vCPUs (AMD EPYC).", "r²SCAN single point with electric field gradients (7 atoms, 1,536 k-points): 18 s on 4 vCPUs (Intel Xeon).", "r²SCAN single point (7 atoms, 810 k-points): 11 s on 4 vCPUs (AMD EPYC).", "Together these used 3.8 vCPU-minutes."]}}